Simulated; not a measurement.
{"formula": "InNbO4", "space_group": "Cmcm", "property": "relaxed structure and formation energy", "method": {"name": "r²SCAN", "program": "dft", "known_error": "On oxides and halides in our tests, it missed measured formation enthalpies by 0.07 eV per atom and volumes by 1% on average. Its competing phases and elements may have used any of our builds. Put on one zero, their energies agreed within 0.13 meV per atom in nine of ten, but about one magnetic run in fifty ended in another state."}, "notes": ["A learned potential took the relaxation's first steps, and DFT finished it. No distortion of lower symmetry was looked for, except any that an order of spins or orbitals brings, so the crystal may be unstable against one.", "The hull is built from a list of measured and predicted phases of these elements, in the same method. Most of those were relaxed by a learned potential and then loosely by DFT, which in a few left the potential's cell as it was.", "In our tests the cohesive energies of 22 transition metals missed by 0.4 eV per atom on average, and a compound carries its elements' errors in proportion.", "A label such as O1 counts that element's sites, in the structure's order.", "The formation energy is relative to tetragonal In, bcc Nb and O₂ molecules.", "In a wide-gap oxide of Ti, V, Nb, Ta, Mo or W, the gap in r²SCAN is typically 0 to 15% below the measured edge of absorption, by our tests."], "values": {"formation_energy_eV_per_atom": -2.373, "energy_above_hull_meV_per_atom": 137, "cohesive_energy_eV_per_atom": 5.74, "band_gap_eV": 3.9, "gap_is_direct": false, "least_direct_gap_eV": 4.24, "density_g_per_cm3": 5.09, "volume_Å3_per_atom": 14.77, "magnetic_order": "none", "dimensions_of_bonding": 3, "is_polar": false, "nearest_neighbours_Å": {"Nb–O": 1.8, "In–O": 2.12}, "neighbours": {"In": "6 O (2 at 2.12 and 4 at 2.20 Å) [InO₆ octahedron, angles 81 to 99°]", "Nb": "4 O (2 at 1.80 and 2 at 1.91 Å) [NbO₄ tetrahedron]", "O1": "1 Nb at 1.80 Å and 1 In at 2.12 Å (Nb–O–In 132°)", "O2": "1 Nb at 1.91 Å and 2 In at 2.20 Å"}, "shortest_distances_of_other_pairs_Å": {"In–In": 3.33, "In–Nb": 3.57}, "lowest_mixture_of_other_formulas": [{"formula": "Nb2O5", "space_group": "C2/c", "share_of_atoms": 0.583, "formation_energy_eV_per_atom": -2.889, "structure_is_from": "the Materials Project"}, {"formula": "In2O3", "space_group": "Ia-3", "share_of_atoms": 0.417, "formation_energy_eV_per_atom": -1.851, "structure_is_from": "the Materials Project"}], "energy_above_that_mixture_meV_per_atom": 83}, "measured": ["Measured on NbInO4 (P2/c): volume 11.96 Å³/atom (diffraction)."], "structure": {"cell": {"a": 6.006, "b": 8.875, "c": 6.652}, "sites": [["In", "4a", 0, 0, 0], ["Nb", "4c", 0, 0.3565, 0.25], ["O", "8f", 0, 0.2372, 0.0313], ["O", "8g", 0.2374, 0.978, 0.25]], "relaxed_in": "r²SCAN", "before_relaxation": {"source": "a calculated one from the Alexandria database", "space_group": "Cmcm", "cell": {"a": 6.064, "b": 9.072, "c": 6.763}, "sites": [["In", "4a", 0, 0, 0], ["Nb", "4c", 0, 0.3544, 0.25], ["O", "8f", 0, 0.2351, 0.0322], ["O", "8g", 0.2371, 0.9758, 0.25]]}}, "notes_on_the_results": {"notes": ["Through its 6 O, In shares edges with 2 In, and corners with 6 Nb. Through its 4 O, Nb shares corners with 6 In.", "The crystal lies 137 meV per atom above another structure of this formula, a measured one (COD 1524100) in space group P2/c. That structure has a formation energy of −2.510 eV per atom and 12.1 Å³ per atom, and is listed with 12 atoms in its primitive cell. On its own mesh of k-points, that structure's gap is 3.8 eV in r²SCAN.", "The relaxed crystal is itself among the listed phases, one built by analogy with a form of InVO₄.", "No moments survive from a start with parallel spins.", "The band gap is indirect, from the zone-boundary point k = (0, 1, 0) to Γ. The least direct gap lies at Γ. Here k is in the reciprocal axes of the conventional cell."]}, "run_times": {"relaxation_and_ground_state": ["The learned potential PET-MAD, first guess at the structure, which DFT may not use (12 atoms): 12 s on 4 vCPUs (AMD EPYC).", "r²SCAN single point, 2 runs (12 atoms): 9 s (48 k-points, spin-polarised) and 12 s (216 k-points) on 4 vCPUs (AMD EPYC).", "r²SCAN relaxation (12 atoms, 48 k-points, 6 steps): 11 s on 4 vCPUs (AMD EPYC).", "r²SCAN single point with band energies, 2 runs (12 atoms, 48 k-points): 7 s (bands at 8 k-points) and 11 s (bands at 76 k-points) on 4 vCPUs (AMD EPYC).", "Together these used 4.1 vCPU-minutes."]}}